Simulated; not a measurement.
{"formula": "Y3Co2Sn7", "space_group": "Cmmm", "property": "orbital make-up of the electronic states", "method": {"name": "r²SCAN, with Löwdin's projections of the states", "program": "our DFT code", "known_error": "In our tests on 61 crystals, our DFT code and VASP agreed within 0.05 eV on a centre and 1 point on a share nine times in ten, but another choice of orbitals often changes a share by 10 to 60% of itself, and typically moves a centre by 0.1 eV, or by 0.3 for an early metal's d and 0.7 for a metal's p."}, "notes": ["Our DFT code projects the states on free atoms' orbitals, made orthogonal by Löwdin's method, and our own script averages over energy, so counts and shares are approximate.", "A shell's centre is the mean energy of the middle 80% of its filled states, over all its element's atoms, and its marks are the means around their 10% and 90% points. Its count includes its share of the bonds, so a formally empty shell has one too.", "Energies are from the Fermi level, and states are counted down to −12 eV, or −17 for Y 4d, Sn 5s and Sn 5p. A shell may have gaps between its marks, so its centre is a mean and needn't be a level. Weight in a distant band can pull a mark far out, and the centre too.", "Densities of states are of both spins, and are converged to about 5%, except beside narrow peaks and in dips. Those at the Fermi level are averaged over about 0.1 eV, so beside a steep edge they take in its tail.", "The rest of the states lies in shells that aren't named, such as most elements' outer s, or in no orbital, as between the atoms. Most metals' empty p shells aren't projected on, so their neighbours' counts and shares take in part of that weight.", "The d shell of Y is wide enough to take in part of the neighbours' states, so its weight in the filled states and at the Fermi level can be too high.", "These states are calculated without spin–orbit coupling, which would split Sn 5p.", "The remaining notes are on the crystal's structure and ground state.", "r²SCAN puts the magnetic metals Cr, Fe and Co too low in energy beside many of their compounds, so one that has been made can seem unstable, most of all where that element is among its competing phases."], "structure": {"cell": {"a": 4.545, "b": 27.072, "c": 4.476}, "sites": [["Y", "2a", 0, 0, 0], ["Y", "4j", 0, 0.3153, 0.5], ["Co", "4i", 0, 0.1282, 0], ["Sn", "2c", 0.5, 0, 0.5], ["Sn", "4i", 0, 0.2178, 0], ["Sn", "4i", 0, 0.4085, 0], ["Sn", "4j", 0, 0.09, 0.5]], "relaxed_in": "r²SCAN", "starting_structure": "a calculated one from the Alexandria database"}, "values": {"filled_shells": {"Y 4d": {"electrons_per_atom": 2.2, "centre_eV": -2.4, "lower_mark_eV": -7.3, "upper_mark_eV": -0.3}, "Co 3d": {"electrons_per_atom": 8.1, "centre_eV": -1.6, "lower_mark_eV": -3.1, "upper_mark_eV": -0.5}, "Sn 5s": {"electrons_per_atom": 1.4, "centre_eV": -7.67, "lower_mark_eV": -10.1, "upper_mark_eV": -3.4}, "Sn 5p": {"electrons_per_atom": 2.7, "centre_eV": -3.22, "lower_mark_eV": -7.4, "upper_mark_eV": -0.9}}, "states_at_the_fermi_level_per_eV_per_atom": 0.54, "mean_states_per_eV_per_atom_in_ranges_from_the_fermi_level": {"−1.5 to 0 eV": 0.86, "−0.3 to 0 eV": 0.69, "0 to 0.3 eV": 0.47, "0 to 1.5 eV": 0.43}, "shares_at_the_fermi_level_percent": {"Co 3d": 31, "Sn 5p": 30, "Y 4d": 27, "Sn 5s": 7, "the rest": 5}, "states_at_the_fermi_level_per_eV_per_atom_of_its_element": {"Y 4d": 0.59, "Co 3d": 0.99, "Sn 5s": 0.064, "Sn 5p": 0.28}}, "ground_state": {"method": "r²SCAN", "program": "our DFT code", "energy_above_hull_meV_per_atom": 66, "magnetic_order": "none"}, "notes_on_the_results": {"notes": ["Within 1.5 eV of the Fermi level the density of states, per eV and atom and averaged over about 0.1 eV, is highest (1.52) at −1.35 eV. It stays above half of that from −1.73 to −0.98 eV, which reaches beyond those 1.5 eV. Within 1.5 eV of the Fermi level it is lowest (0.30) at +0.45 eV."]}, "run_times": {"this_property": ["Our DFT code, r²SCAN single point with density of states (12 atoms, 8×8×8 k-mesh, 15×15×15 k-mesh for the density of states): 2.7 min on 16 vCPUs (Intel Xeon)."]}}